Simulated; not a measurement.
{"material": "amorphous Hf₅₁Nb₂₈Si₁₆Al₅ oxide", "family": "amorphous high-κ oxides", "design": {"base": "Hf", "second": "Al", "second_percent": 5, "third": "Si", "third_percent": 16, "fourth": "Nb", "fourth_percent": 28, "nitrogen": 0}, "nominal_atomic_percent": {"Al": 1.61, "Hf": 16.37, "Nb": 8.99, "O": 67.9, "Si": 5.14}, "method": "One cell of this glass, which learned potentials quenched from the melt and DFT then relaxed. One cell's values scatter about the glass's. Springs kept the hot anions from pairing. So fast a quench leaves more disorder than a real glass has, and the composition may really crystallise or unmix. VASP then calculated the cells in r²SCAN+rVV10 at one k-point, without spin. A cell counts as relaxed if no force is over 0.15 eV/Å. A learned potential proposes how the ions follow a strain or a field, and directions in which it slides are pinned. That can leave one cell's modulus a fifth too high. The moduli are Voigt's averages, an upper bound. Neighbours are counted within 1.32 times the cation's usual distance to its three nearest anions, and their means are over the cations. The mean bond length averages each kind of bond's median. The formation energy is from the elements' crystals and molecules, whose runs had their own cutoff and k-meshes, with no correction. The electrons' responses are plain r²SCAN's. The spectrum is of independent electrons on a finer mesh, with the empty bands raised by HSE06's shift. Tauc's line is fitted where α is 30,000 to 200,000 per cm, and no gap is given where it ends well below the cells' lowest transitions. The index is at 633 nm, from ε∞ in a finite field, with that spectrum's dispersion.", "check_against_measurements": {"summary": "Against measurements on dense films and bulk glasses of oxides and oxynitrides, this method's mean error, and its root-mean-square error in a change, were: density 1% low and 5% (45 cases); Young's modulus 18% low and 21% (29 cases); index 1% high and 3% (34 cases); dielectric constant κ 3% low and 37% (76 cases); Tauc gap 13% low and 23% (31 cases, and 1 with no value). Over amorphous materials of all sorts, they were 1% high and 2% for 50 bond lengths, and 1% high and 13% for 53 coordination numbers. No formation energy or thermal conductivity was compared.", "properties": {"density": {"bar": "met", "least_change_taken_as_resolved": "12%"}, "Young's modulus": {"bar": "missed, with an error in a change of 21% (23% among films), against a bar of 11% and 64% for predicting no change", "least_change_taken_as_resolved": "26%"}, "refractive index": {"bar": "missed, with an error in a change of 4.1% among films, against a bar of 3.5% and 19% for predicting no change", "least_change_taken_as_resolved": "7%"}, "dielectric constant κ": {"bar": "missed, with an error in a change of 37% (45% among films), against a bar of 15% and 90% for predicting no change", "least_change_taken_as_resolved": "57%"}, "Tauc gap": {"bar": "missed, with an error in a change of 23%, against a bar of 9% and 39% for predicting no change", "least_change_taken_as_resolved": "26%"}, "mean bond length": {"bar": "missed, with an error in a change of 2.7% among films, against a bar of 2% and 22% for predicting no change", "least_change_taken_as_resolved": "4%"}, "mean coordination number": {"bar": "missed, with an error in a change of 13% (15% among films), against a bar of 10% and 69% for predicting no change", "least_change_taken_as_resolved": "17%"}}}, "atoms_in_the_cell": {"Al": 1, "Hf": 16, "Nb": 9, "O": 66, "Si": 5}, "density_g_per_cm3": 6.284, "youngs_modulus_gpa": 93.012, "mean_coordination": 5.548, "mean_bond_length_angstrom": 2.0, "formation_energy_ev_per_atom": -3.281, "static_dielectric_constant": 14.407, "refractive_index": 1.983, "tauc_gap_ev": 4.553, "bulk_modulus_gpa": 83.89, "shear_modulus_gpa": 35.36, "electronic_dielectric_constant": 3.795, "hse06_gap_between_levels_at_gamma_ev": 4.49, "failures": [], "structure_from_the_learned_potential": {"cubic_cell_side_angstrom": 10.93, "positions_angstrom": {"Al": [[0.769, 3.382, 5.674]], "Hf": [[1.122, 8.214, 2.718], [9.612, 8.307, 5.361], [5.384, 8.56, 0.123], [3.361, 7.125, 4.918], [0.629, 6.317, 7.641], [9.058, 1.524, 3.951], [6.506, 7.412, 7.036], [4.004, 3.403, 0.81], [3.322, 7.631, 8.228], [6.762, 7.372, 3.684], [9.597, 3.601, 8.239], [1.619, 1.715, 9.967], [5.285, 1.107, 9.397], [8.499, 9.728, 9.715], [0.707, 8.816, 10.647], [3.204, 3.757, 8.062]], "Nb": [[3.332, 10.816, 4.452], [6.273, 3.819, 7.413], [6.897, 5.453, 1.095], [6.373, 10.62, 3.11], [8.162, 4.816, 4.876], [10.411, 0.5, 6.816], [4.803, 3.39, 4.488], [3.132, 10.487, 0.932], [7.271, 0.124, 7.08]], "O": [[1.979, 10.536, 10.279], [3.181, 9.574, 7.775], [6.054, 1.549, 7.341], [7.842, 3.782, 1.024], [7.243, 9.229, 0.104], [5.188, 10.517, 4.628], [0.486, 1.672, 0.625], [9.811, 5.656, 8.893], [4.946, 7.785, 3.943], [2.91, 0.437, 2.78], [6.255, 9.555, 7.157], [1.435, 7.754, 9.086], [3.297, 1.241, 8.423], [10.661, 1.9, 5.431], [2.697, 3.446, 10.057], [2.61, 8.99, 4.194], [4.538, 7.306, 6.611], [4.607, 4.118, 6.54], [3.609, 5.021, 4.302], [10.51, 10.158, 5.501], [0.932, 0.326, 8.09], [6.107, 2.084, 0.037], [6.633, 6.048, 5.381], [5.157, 10.31, 1.784], [1.333, 9.851, 1.569], [8.071, 0.421, 5.353], [6.166, 7.225, 1.592], [7.516, 9.209, 3.092], [4.955, 7.626, 9.358], [3.935, 1.862, 4.804], [3.459, 8.618, 0.873], [3.486, 1.468, 0.348], [1.157, 3.99, 4.104], [1.972, 7.161, 6.367], [7.635, 8.254, 5.486], [0.71, 7.387, 1.012], [7.325, 5.475, 3.022], [9.03, 3.472, 3.884], [6.415, 5.537, 7.988], [2.278, 0.266, 5.984], [4.975, 3.247, 2.648], [1.946, 6.474, 3.43], [10.115, 10.382, 10.852], [0.232, 2.803, 9.04], [2.087, 2.983, 6.704], [2.61, 4.315, 1.874], [8.218, 4.145, 6.725], [10.9, 4.543, 6.787], [7.86, 3.314, 9.335], [5.319, 4.871, 0.361], [2.613, 5.617, 8.269], [5.085, 3.243, 8.865], [7.137, 0.23, 9.13], [10.358, 8.261, 3.55], [9.047, 10.16, 7.672], [8.003, 6.218, 10.715], [7.87, 7.763, 8.588], [9.897, 0.627, 2.441], [10.307, 7.641, 7.022], [7.274, 1.274, 2.95], [4.663, 10.345, 10.265], [9.099, 1.699, 7.521], [8.753, 1.5, 0.166], [9.804, 8.072, 10.005], [6.533, 3.299, 5.194], [9.312, 6.196, 4.886]], "Si": [[2.514, 0.059, 7.585], [7.636, 2.646, 10.827], [8.87, 6.832, 9.499], [10.078, 0.835, 0.861], [2.229, 4.858, 3.327]]}}, "structure_relaxed_by_dft": {"cubic_cell_side_angstrom": 10.911, "positions_angstrom": {"Al": [[0.824, 3.455, 5.702]], "Hf": [[1.354, 8.265, 2.619], [9.539, 8.577, 5.18], [5.362, 8.527, 0.353], [3.462, 7.175, 4.921], [0.603, 6.471, 7.535], [9.193, 1.266, 4.099], [6.517, 7.339, 7.049], [3.975, 3.372, 0.745], [3.345, 7.592, 8.299], [6.898, 7.238, 3.785], [9.505, 3.667, 8.122], [1.568, 1.586, 9.749], [5.199, 1.068, 9.423], [8.404, 9.697, 9.7], [0.667, 8.852, 10.587], [3.212, 3.834, 8.058]], "Nb": [[3.38, 10.881, 4.388], [6.236, 3.812, 7.386], [6.824, 5.378, 1.124], [6.552, 10.505, 3.299], [8.16, 4.726, 4.775], [10.31, 0.718, 7.031], [4.88, 3.416, 4.391], [3.144, 10.526, 0.962], [7.122, 0.112, 7.039]], "O": [[2.009, 10.495, 10.242], [3.291, 9.492, 7.7], [5.909, 1.514, 7.345], [7.821, 3.753, 1.064], [7.216, 9.171, 0.155], [5.159, 10.572, 4.725], [0.419, 1.728, 0.411], [9.772, 5.667, 8.847], [5.131, 7.864, 4.126], [2.941, 0.569, 2.692], [6.204, 9.475, 7.27], [1.381, 7.836, 8.979], [3.285, 1.142, 8.363], [10.718, 1.996, 5.574], [2.507, 3.377, 9.935], [2.757, 9.03, 4.143], [4.543, 7.202, 6.705], [4.611, 4.135, 6.502], [3.738, 5.056, 4.228], [10.12, 10.58, 5.351], [0.972, 0.053, 8.046], [6.063, 2.109, 0.027], [6.616, 5.936, 5.469], [5.284, 10.239, 1.977], [1.302, 9.948, 1.514], [7.667, 0.262, 5.205], [6.239, 7.163, 1.724], [7.764, 9.084, 3.249], [4.809, 7.564, 9.615], [3.894, 1.979, 4.755], [3.446, 8.644, 1.189], [3.524, 1.463, 0.179], [1.255, 4.086, 4.154], [2.005, 7.164, 6.298], [7.614, 8.207, 5.59], [0.804, 7.414, 0.945], [7.032, 5.206, 3.105], [9.076, 3.28, 4.046], [6.384, 5.483, 8.077], [2.308, 0.252, 5.917], [4.952, 3.162, 2.542], [2.104, 6.52, 3.374], [10.055, 10.366, 10.808], [10.887, 2.253, 8.534], [2.098, 3.004, 6.763], [2.624, 4.314, 1.841], [8.205, 4.25, 6.709], [10.889, 4.623, 6.773], [7.92, 3.302, 9.359], [5.257, 4.889, 0.326], [2.539, 5.657, 8.272], [5.043, 3.233, 8.877], [7.064, 0.238, 9.143], [10.648, 8.378, 3.608], [9.024, 10.252, 7.682], [7.985, 6.166, 10.764], [7.836, 7.734, 8.625], [10.032, 0.675, 2.439], [10.281, 7.74, 6.74], [7.456, 1.117, 2.892], [4.653, 10.268, 10.391], [8.758, 1.778, 7.272], [8.675, 1.445, 0.217], [9.766, 8.051, 10.007], [6.567, 3.227, 5.206], [9.007, 6.327, 4.445]], "Si": [[2.541, 10.862, 7.497], [7.609, 2.621, 10.837], [8.829, 6.801, 9.548], [10.058, 0.844, 0.838], [2.318, 4.901, 3.302]]}}, "run_times": ["melt and quench on the learned potential PET-MAD-S 1.6 (with VASP's single points, to correct its pressure), 6 runs (96 to 103 atoms): 3,744 to 7,792 s each on 4 vCPUs (AMD EPYC, Intel Xeon).", "r²SCAN+rVV10 relaxation in VASP, 6 runs (96 to 103 atoms): 332 to 2,267 s each on 16 vCPUs (AMD EPYC, Intel Xeon).", "r²SCAN response to a field in VASP, 4 runs (96 to 103 atoms): 1,593 to 3,016 s each on 16 vCPUs (AMD EPYC, Intel Xeon).", "r²SCAN response to a field in VASP (again, by damped steps, as the Born charges had missed their sum rule) (97 atoms): 5,295 s on 16 vCPUs (AMD EPYC).", "r²SCAN+rVV10 force constants in VASP, 4 runs (96 to 103 atoms): 659 to 1,319 s each on 16 vCPUs (AMD EPYC).", "r²SCAN+rVV10 elastic constants in VASP, 6 runs (96 to 103 atoms): 1,036 to 1,570 s each on 16 vCPUs (AMD EPYC).", "HSE06 levels in VASP, 4 runs (96 to 103 atoms): 246 to 378 s each on 16 vCPUs (AMD EPYC, Intel Xeon).", "r²SCAN optical spectrum in VASP, 4 runs (96 to 103 atoms): 970 to 1,243 s each on 16 vCPUs (AMD EPYC)."]}